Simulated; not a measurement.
{"formula": "Mo2SBr2", "space_group": "Cmcm", "property": "effective masses", "method": {"name": "r²SCAN+rVV10 without spin–orbit coupling or phonons, as the bare bands' conductivity masses, averaged over each edge's carriers at 300 K", "program": "The DFT code and BoltzTraP2 26.3.1", "known_error": "In our tests against HSE06 with spin–orbit coupling, r²SCAN's mean masses were 8% off for the electrons of 12 semiconductors and 13% off for the holes of nine, which were mostly too light."}, "notes": ["The layers lie in the bc plane.", "A carrier's mass is the harmonic mean over directions.", "The distance to the next band is the least at one k-point, among the states within 0.1 eV of the edge.", "Values are capped at 50 mₑ. A heavier mass is only rough, and the interpolation's noise can make it far too light.", "Coordinates of k are in the reciprocal axes of the conventional cell.", "The remaining notes are on the crystal's structure and ground state.", "The gap in r²SCAN+rVV10 is typically 20 to 30% too narrow, by our tests."], "values": {"electron_mass_mₑ": 1.4, "electron_masses_by_direction_mₑ": {"along b": 0.93, "along c": 0.95, "along a": 34}, "electron_mass_within_layers_mₑ": 0.94, "electron_density_of_states_mass_mₑ": 2.6, "effective_density_of_conduction_states_at_300_K_per_cm3": 1e+20, "conduction_bottom_at": "near k = (0, 0.53, 0)", "distance_to_the_next_conduction_band_eV": 0.1, "hole_mass_mₑ": 0.67, "hole_masses_by_direction_mₑ": {"along c": 0.26, "along b": 1.5, "along a": "over 50"}, "hole_mass_within_layers_mₑ": 0.45, "hole_density_of_states_mass_mₑ": 2.0, "effective_density_of_valence_states_at_300_K_per_cm3": 7.1e+19, "valence_top_at": "zone-boundary point k = (0.5, 0.5, 0)", "distance_to_the_next_valence_band_eV": 0.46}, "structure": {"cell": {"a": 17.407, "b": 6.619, "c": 11.976}, "sites": [["Mo", "8f", 0, 0.2451, 0.0611], ["Mo", "16h", 0.0757, 0.4155, 0.601], ["S", "4c", 0, 0.4107, 0.25], ["S", "8f", 0, 0.1165, 0.6284], ["Br", "8g", 0.1804, 0.7038, 0.25], ["Br", "16h", 0.1511, 0.2443, 0.0647]], "relaxed_in": "r²SCAN+rVV10", "starting_structure": "a calculated one from the Materials Project"}, "ground_state": {"method": "r²SCAN+rVV10", "program": "dft", "energy_above_hull_meV_per_atom": 0, "magnetic_order": "none"}, "notes_on_the_results": {"notes": ["The valence band comes within 0.02 eV of its top at a point near k = (0, 0.53, 0) too.", "Holes, whose edge lies at the zone-boundary point k = (0.5, 0.5, 0): 0.26 mₑ along c, 1.46 along b and 75 along a, with a harmonic mean of 0.67. Within the layers the mass runs from 0.26 mₑ along c to 1.46 along b, with a harmonic mean of 0.45. Their band comes within 0.02 eV of that edge at a point near k = (0, 0.53, 0), where the gap counts as direct. Their density-of-states mass, with all bands and valleys, is 1.99 mₑ. At the edge's own wavevector, the next band lies 0.62 eV lower. Among the states within 0.1 eV of the edge, that vertical distance falls to about 0.46 eV."]}, "run_times": {"this_property": ["r²SCAN+rVV10 single point with band energies, 6 runs (30 atoms, 16 k-points): from 15 s (bands at 23 k-points) to 95 s (bands at 320 k-points) on 16 vCPUs (AMD EPYC), summing to 5.8 min.", "r²SCAN+rVV10 single point with band energies (30 atoms, 16 k-points, bands at 1 k-point): 16 s on 4 vCPUs (AMD EPYC).", "BoltzTraP2, band interpolation and Boltzmann transport (30 atoms, 6 bands, 474 irreducible k-points): 7 s on 4 vCPUs (AMD EPYC).", "Together these used 95 vCPU-minutes."]}}